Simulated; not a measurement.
{"material": "amorphous SiO₂/largely crystalline HfO₂ with an oxide layer of Bi", "family": "dipole layers between amorphous silica and largely crystalline hafnia", "design": {"dopant": "Bi", "codopant": null, "share": 50}, "added_cations_1e14_per_cm2": {"Bi": 7.26}, "method": "Learned potentials made this structure. NEP89 quenched the two films, and PET-MAD relaxed them, and then, with every mass set to 25 u, melted the middle of the stack at 5000 K, held it at 3200 K for 4.5 ps, cooled it to 1400 K in 9 ps and then to 100 K, and relaxed it. r²SCAN at 500 eV (PAW, Γ point, dipole correction) then relaxed it for up to 12 steps, towards 0.12 eV/Å. Atoms tagged 0 stayed where the potentials put them, and those tagged 2 moved as one body. The undoped stacks' and crystalline oxides' values were calculated beforehand in the DFT code, with the same PAW files. A threshold shift is the vacuum step of a blank, which is the same stack with a layer of HfO₂, less this stack's.", "check_against_measurements": "This method missed its check: for six elements, differences between mean shifts were 0.32 V off, where 0.25 was allowed and predicting no change gives 0.44. That supports a large change's direction, and not its size. The other quantities are unchecked. No measured shift was compared for Bi.", "limits": "There is no silicon channel, gate metal or fixed charge, and the layer was put at the interface by hand. The potentials have no explicit long-range electrostatics. PET-MAD's energies favour large dipoles more than r²SCAN's do, so it probably exaggerates differences between layers. The slab's free faces can set its gap. The melt's height is fixed by an assumed volume for each oxide, which the added thickness mostly repeats.", "note": "This is one small glass. Its step scatters from glass to glass by 0.6 to 1.2 V, depending on the layer, so only the mean of many is a prediction. A state's shares are as the DFT code divides it among the atoms, and another division would give other shares.", "zero_of_the_shifts": "The blank only adds HfO₂ to HfO₂, which should shift nothing, yet its vacuum step lies 0.26 ± 0.05 V from that of the stack with no layer, for an unknown cause. So the zero of these shifts is unsure by about that much, and those from the blank were mostly more negative than the measured ones.", "threshold_shift_of_all_cells_V": {"mean": -0.673, "standard_error": 0.064, "cells": 128, "mean_from_the_stack_with_no_layer": -0.408}, "r2SCAN": {"vacuum_step_hafnia_less_silica_eV": -2.941, "slab_gap_eV": 3.122, "highest_filled_state_shares": {"O": 0.79, "Si": 0.02, "Hf": 0.0, "Bi": 0.18}, "lowest_empty_state_shares": {"O": 0.4, "Si": 0.0, "Hf": 0.59, "Bi": 0.02}, "threshold_shift_V": 1.08, "largest_force_left_eV_per_angstrom": 0.178, "dopants": {"Bi": {"effective_coordination_number": 3.32, "oxygen_bond_angstrom": 2.158, "share_of_its_oxygens_on_Si": 0.55, "share_of_its_oxygens_on_Hf": 0.41}}, "Si_O_Si_bridges": 41, "oxygens_on_one_Si": 14, "O_O_bonds": 0}, "structure_from_the_learned_potentials": {"cell_angstrom": [10.5, 10.5, 30.0], "elements": "O O O O Si O Si O O O O O Si O O Si Si Si O Si Si O O O Si O Si O O Si O O O Si O O O O O Si Si O O Si O O O O O Si Si O O O O O O Si Si O Si O O O Si Si O O Si O O Si O Hf Hf O O O O O O O O O O O O Hf O O Hf Hf O O O Hf Hf O O Hf O Hf Hf O Hf Hf Hf Hf O O Hf O Hf O O O O O O O O O O Hf O O O O Hf Hf Hf Hf O O O O Hf O Hf O O Hf O O Bi O O Bi O Bi Bi Bi O Bi O O O Bi O O Bi O O O", "tags": "01001111001000010100011011110001001000001110110010001011111100011010110121211222221112211222122211121112112111222212111121112122211212222221211111111111111111111111", "positions_angstrom": [[7.958, 3.794, 7.818], [6.298, 8.708, 10.18], [5.118, 6.359, 5.518], [9.864, 5.05, 6.267], [2.95, 9.624, 9.76], [0.82, 2.791, 9.938], [3.228, 4.715, 10.937], [7.248, 10.465, 12.813], [9.252, 0.925, 7.969], [0.346, 1.408, 5.836], [4.445, 4.049, 11.797], [6.62, 9.999, 7.832], [1.799, 3.466, 8.78], [5.679, 4.941, 7.607], [5.818, 0.955, 5.659], [10.476, 5.702, 15.855], [1.825, 1.175, 6.514], [7.901, 9.151, 13.472], [1.164, 7.209, 6.725], [4.845, 2.131, 6.21], [5.746, 4.946, 5.974], [6.34, 3.774, 9.891], [6.073, 1.949, 11.698], [1.703, 10.051, 6.519], [0.949, 1.321, 10.669], [3.158, 7.075, 13.012], [6.929, 7.577, 11.137], [6.997, 4.321, 12.453], [5.318, 7.782, 7.847], [0.31, 5.913, 7.299], [3.46, 8.271, 6.173], [1.814, 4.847, 11.735], [8.858, 8.914, 8.998], [5.643, 9.071, 8.781], [3.352, 8.714, 11.043], [2.117, 8.838, 8.598], [7.311, 4.863, 5.509], [4.976, 3.59, 5.458], [1.847, 2.175, 7.802], [2.095, 8.552, 7.0], [9.336, 7.432, 9.613], [9.26, 6.72, 16.23], [7.688, 0.506, 10.148], [9.296, 1.217, 6.34], [7.96, 8.056, 12.295], [3.152, 3.859, 9.549], [4.357, 10.012, 9.099], [9.771, 6.56, 8.324], [7.93, 6.716, 10.19], [6.4, 3.652, 8.291], [5.002, 7.804, 6.248], [8.697, 2.614, 5.764], [10.491, 7.401, 10.722], [8.28, 0.032, 5.79], [10.261, 0.293, 10.254], [9.383, 9.416, 14.134], [5.584, 7.126, 11.941], [8.992, 0.016, 9.297], [7.439, 1.087, 11.642], [10.327, 4.377, 16.891], [6.719, 10.214, 6.194], [3.318, 1.574, 5.936], [5.481, 2.404, 7.72], [1.045, 1.534, 12.254], [2.74, 5.884, 17.067], [8.514, 4.124, 6.321], [2.28, 0.507, 10.195], [6.064, 8.851, 5.57], [5.956, 3.555, 11.465], [4.062, 6.13, 16.194], [1.253, 4.799, 8.031], [3.974, 7.334, 11.651], [6.334, 2.551, 22.719], [8.801, 9.617, 20.388], [7.799, 2.549, 24.111], [10.094, 0.824, 20.862], [10.211, 4.186, 20.824], [1.081, 6.052, 22.722], [1.082, 9.556, 22.718], [1.084, 2.554, 22.728], [9.057, 9.564, 22.521], [3.845, 7.805, 24.478], [10.339, 1.124, 16.568], [2.417, 4.529, 20.317], [2.483, 4.361, 17.574], [6.651, 4.297, 24.541], [3.808, 9.566, 22.522], [0.878, 0.657, 18.273], [1.924, 2.223, 19.308], [3.844, 4.303, 24.488], [5.221, 7.8, 23.012], [7.804, 6.048, 24.11], [10.464, 5.361, 14.292], [1.406, 7.804, 24.531], [9.06, 2.552, 22.529], [5.215, 0.802, 23.011], [6.174, 4.222, 18.982], [7.37, 9.666, 18.762], [6.747, 7.43, 17.169], [10.465, 0.804, 23.013], [1.984, 9.973, 19.633], [6.2, 7.918, 19.042], [3.643, 9.442, 20.487], [6.657, 7.799, 24.537], [3.687, 6.126, 20.351], [6.115, 0.738, 19.066], [7.804, 9.553, 24.107], [3.483, 2.746, 20.442], [4.635, 0.863, 20.723], [4.83, 9.444, 18.873], [2.554, 6.052, 24.107], [6.331, 9.551, 22.722], [2.552, 2.553, 24.116], [9.091, 4.303, 24.485], [5.245, 6.07, 19.004], [1.4, 0.801, 24.54], [1.287, 9.079, 17.304], [4.951, 4.252, 20.838], [2.459, 7.724, 20.686], [4.65, 2.709, 18.771], [9.091, 0.801, 24.486], [10.254, 7.926, 20.875], [6.366, 4.408, 17.007], [9.195, 6.082, 20.445], [6.648, 0.802, 24.536], [10.048, 9.573, 18.841], [3.842, 0.804, 24.484], [1.403, 4.305, 24.542], [10.469, 7.804, 23.009], [8.829, 2.406, 20.414], [1.079, 8.06, 19.157], [10.468, 4.301, 23.017], [7.825, 7.62, 20.196], [9.058, 6.054, 22.525], [9.096, 7.805, 24.478], [3.811, 6.049, 22.525], [2.552, 9.556, 24.106], [3.808, 2.556, 22.53], [5.216, 4.298, 23.016], [8.992, 2.895, 14.514], [6.332, 6.047, 22.726], [0.877, 4.072, 18.907], [5.021, 7.814, 20.882], [7.55, 0.739, 20.702], [9.077, 3.886, 12.661], [3.656, 6.223, 10.504], [0.155, 6.116, 19.036], [4.191, 2.295, 16.701], [2.708, 0.813, 17.115], [1.044, 6.647, 12.57], [8.523, 8.677, 16.366], [0.217, 0.76, 14.055], [1.922, 10.076, 14.474], [6.084, 6.035, 15.678], [7.097, 8.557, 14.769], [10.029, 2.486, 18.764], [1.439, 6.376, 16.213], [8.877, 2.718, 16.57], [2.742, 6.818, 18.436], [7.274, 2.453, 18.987], [2.927, 9.369, 16.066], [7.821, 4.724, 19.96], [5.73, 0.978, 17.086], [8.754, 1.942, 11.998]]}, "structure_after_r2SCAN": {"cell_angstrom": [10.5, 10.5, 30.0], "elements": "O O O O Si O Si O O O O O Si O O Si Si Si O Si Si O O O Si O Si O O Si O O O Si O O O O O Si Si O O Si O O O O O Si Si O O O O O O Si Si O Si O O O Si Si O O Si O O Si O Hf Hf O O O O O O O O O O O O Hf O O Hf Hf O O O Hf Hf O O Hf O Hf Hf O Hf Hf Hf Hf O O Hf O Hf O O O O O O O O O O Hf O O O O Hf Hf Hf Hf O O O O Hf O Hf O O Hf O O Bi O O Bi O Bi Bi Bi O Bi O O O Bi O O Bi O O O", "tags": "01001111001000010100011011110001001000001110110010001011111100011010110121211222221112211222122211121112112111222212111121112122211212222221211111111111111111111111", "positions_angstrom": [[7.958, 3.794, 7.818], [6.308, 8.729, 10.175], [5.118, 6.359, 5.518], [9.864, 5.05, 6.267], [2.947, 9.628, 9.765], [0.78, 2.804, 9.9], [3.168, 4.762, 10.971], [7.552, 10.709, 12.741], [9.252, 0.925, 7.969], [0.346, 1.408, 5.836], [4.385, 4.077, 11.826], [6.62, 9.999, 7.832], [1.799, 3.466, 8.78], [5.679, 4.941, 7.607], [5.818, 0.955, 5.659], [9.976, 6.147, 15.536], [1.825, 1.175, 6.514], [7.844, 9.271, 13.396], [1.164, 7.209, 6.725], [4.845, 2.131, 6.21], [5.746, 4.946, 5.974], [6.31, 3.81, 9.888], [6.062, 2.018, 11.704], [1.703, 10.051, 6.519], [0.909, 1.347, 10.648], [3.354, 7.074, 13.095], [6.949, 7.593, 11.102], [6.932, 4.443, 12.409], [5.318, 7.782, 7.847], [0.31, 5.913, 7.299], [3.46, 8.271, 6.173], [1.764, 4.963, 11.783], [8.858, 8.914, 8.998], [5.643, 9.071, 8.781], [3.348, 8.715, 11.068], [2.117, 8.838, 8.598], [7.311, 4.863, 5.509], [4.976, 3.59, 5.458], [1.847, 2.175, 7.802], [2.095, 8.552, 7.0], [9.334, 7.439, 9.594], [8.548, 6.877, 15.793], [7.646, 0.546, 10.072], [9.296, 1.217, 6.34], [7.94, 8.166, 12.244], [3.112, 3.876, 9.603], [4.357, 10.012, 9.099], [9.771, 6.56, 8.324], [7.947, 6.706, 10.19], [6.4, 3.652, 8.291], [5.002, 7.804, 6.248], [8.697, 2.614, 5.764], [10.458, 7.415, 10.733], [8.28, 0.032, 5.79], [10.214, 0.296, 10.29], [9.239, 9.323, 14.256], [5.635, 7.096, 11.898], [8.975, 0.021, 9.281], [7.483, 1.266, 11.504], [9.918, 4.834, 16.574], [6.719, 10.214, 6.194], [3.318, 1.574, 5.936], [5.481, 2.404, 7.72], [0.982, 1.67, 12.214], [2.091, 6.625, 16.882], [8.514, 4.124, 6.321], [2.239, 0.495, 10.215], [6.064, 8.851, 5.57], [5.902, 3.622, 11.453], [3.375, 7.069, 16.038], [1.253, 4.799, 8.031], [4.029, 7.345, 11.667], [5.654, 3.256, 22.475], [8.122, 10.313, 20.131], [7.118, 3.253, 23.867], [9.426, 1.535, 20.611], [9.55, 4.88, 20.573], [0.4, 6.756, 22.478], [0.401, 10.26, 22.474], [0.403, 3.259, 22.484], [8.376, 10.269, 22.277], [3.164, 8.51, 24.233], [9.774, 1.624, 16.353], [1.767, 5.234, 20.082], [1.931, 5.083, 17.366], [5.971, 5.001, 24.297], [3.128, 10.27, 22.278], [0.262, 1.328, 18.118], [1.23, 2.948, 19.149], [3.163, 5.008, 24.244], [4.54, 8.504, 22.768], [7.123, 6.753, 23.866], [10.22, 5.804, 13.986], [0.726, 8.508, 24.286], [8.379, 3.257, 22.285], [4.534, 1.506, 22.767], [5.491, 4.903, 18.676], [6.695, 10.352, 18.528], [6.138, 7.944, 16.96], [9.785, 1.509, 22.769], [1.307, 10.69, 19.54], [5.553, 8.592, 18.759], [3.013, 10.146, 20.251], [5.976, 8.504, 24.293], [3.036, 6.82, 20.12], [5.451, 1.436, 18.778], [7.123, 10.257, 23.863], [2.841, 3.456, 20.201], [3.996, 1.558, 20.484], [4.149, 10.108, 18.598], [1.873, 6.756, 23.863], [5.65, 10.255, 22.478], [1.871, 3.257, 23.872], [8.41, 5.008, 24.24], [4.578, 6.755, 18.785], [0.719, 1.506, 24.296], [0.801, 9.771, 17.21], [4.302, 4.949, 20.604], [1.822, 8.43, 20.504], [3.982, 3.408, 18.533], [8.41, 1.505, 24.242], [9.58, 8.602, 20.658], [5.437, 5.011, 16.692], [8.516, 6.761, 20.185], [5.968, 1.506, 24.292], [9.409, 10.245, 18.633], [3.161, 1.509, 24.24], [0.722, 5.01, 24.298], [9.788, 8.509, 22.765], [8.155, 3.119, 20.126], [0.444, 8.751, 18.996], [9.787, 5.005, 22.772], [7.169, 8.299, 19.923], [8.378, 6.759, 22.281], [8.415, 8.51, 24.234], [3.13, 6.754, 22.281], [1.872, 10.26, 23.862], [3.128, 3.261, 22.286], [4.535, 5.002, 22.772], [9.2, 3.21, 14.166], [5.652, 6.752, 22.481], [0.24, 4.75, 18.661], [4.385, 8.523, 20.643], [6.893, 1.455, 20.44], [9.033, 4.21, 12.289], [3.631, 6.254, 10.525], [-0.551, 6.807, 18.758], [3.545, 3.061, 16.415], [2.117, 1.577, 17.078], [1.105, 6.876, 12.52], [8.147, 8.891, 16.207], [-0.161, 1.015, 13.841], [1.717, 10.851, 14.5], [5.328, 6.712, 15.356], [6.756, 8.912, 14.568], [9.354, 3.168, 18.475], [0.747, 7.051, 16.047], [8.466, 3.23, 16.125], [2.056, 7.497, 18.281], [6.605, 3.145, 18.698], [2.593, 10.137, 16.163], [7.164, 5.405, 19.661], [5.012, 1.656, 16.825], [8.737, 2.26, 11.651]]}, "run_times": ["melt and quench of 2 cells with the learned potential PET-MAD, 64 runs (164 atoms): 2,056 to 6,137 s each on 4 vCPUs (AMD EPYC, Intel Xeon).", "r²SCAN relaxation, 128 runs (164 atoms): 102 to 1,683 s each on 16 vCPUs (AMD EPYC, Intel Xeon).", "HSE06 single point, 4 runs (164 atoms): 392 to 1,036 s each on 16 vCPUs (AMD EPYC, Intel Xeon)."]}